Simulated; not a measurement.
{"formula": "Hg3TeSe2", "space_group": "Cc", "property": "electric field gradients and quadrupole couplings", "method": {"name": "r²SCAN+rVV10", "program": "dft", "known_error": "These runs use's own PAW data, which differ from the ground state's."}, "notes": ["The gradients are for atoms at rest. Vzz is the tensor's principal value of largest size. A coupling is the size of eQVzz/h, for the isotope's tabulated quadrupole moment Q (Stone, IAEA, INDC(NDS)-0833, 2021). A site's number counts its element's sites in the structure's order.", "Spin–orbit coupling is left out, which can move the gradients at and beside Hg and Te. In our tests it moved some heavy elements' by next to nothing, and Bi's in Bi₂Se₃ by over half."], "caution": "Some of these results are doubtful; see the notes after them.", "structure": {"cell": {"a": 7.672, "b": 13.311, "c": 7.678, "beta": 109.4}, "sites": [["Hg", "4a", 0, 0.0821, 0], ["Hg", "4a", 0.0125, 0.2416, 0.5049], ["Hg", "4a", 0.0147, 0.4068, 0.0239], ["Te", "4a", 0.3866, 0.0853, 0.136], ["Se", "4a", 0.3823, 0.2555, 0.635], ["Se", "4a", 0.3828, 0.4181, 0.1321]], "relaxed_in": "r²SCAN+rVV10", "starting_structure": "a calculated one from the Alexandria database"}, "values": {"sites": {"Hg1": {"Vzz_1e21_V_per_m2": 2.7, "asymmetry": 0.63, "Vzz_axis": "at 86° to its shortest bond (to Se)", "isotope": "201Hg", "quadrupole_coupling_size_MHz": 25.2, "highest_NQR_line_MHz": 13.4}, "Hg2": {"Vzz_1e21_V_per_m2": 2.5, "asymmetry": 0.96, "Vzz_axis": "at 90° to its shortest bond (to Se)", "isotope": "201Hg", "quadrupole_coupling_size_MHz": 23.4, "highest_NQR_line_MHz": 13.4}, "Hg3": {"Vzz_1e21_V_per_m2": -4.67, "asymmetry": 0.16, "Vzz_axis": "towards a neighbouring Se", "isotope": "201Hg", "quadrupole_coupling_size_MHz": 43.7, "highest_NQR_line_MHz": 21.9}, "Te": {"Vzz_1e21_V_per_m2": -3.35, "asymmetry": 0.31}, "Se1": {"Vzz_1e21_V_per_m2": -1.38, "asymmetry": 0.79}, "Se2": {"Vzz_1e21_V_per_m2": 2.94, "asymmetry": 0.39}}}, "ground_state": {"method": "r²SCAN+rVV10", "program": "dft", "energy_above_hull_meV_per_atom": 21, "magnetic_order": "none"}, "notes_on_the_results": {"notes": ["At Te, Se1 and Se2, a coarser mesh of k-points may change the gradient by up to a quarter, or by 0.04 × 10²¹ V/m² where it is small.", "We haven't compared a gradient at Hg1, Hg2 and Hg3 with measurement, so the known error doesn't cover it.", "Where the asymmetry is near 1, Vzz's sign and axis say little.", "The remaining notes are on the crystal's structure and ground state.", "The ground state's bands, in r²SCAN+rVV10, touch or overlap only slightly, and that functional can close a real gap."]}, "run_times": {"this_property": ["r²SCAN+rVV10 single point with electric field gradients (12 atoms, 525 k-points): 2.4 min on 16 vCPUs (Intel Xeon).", "r²SCAN+rVV10 single point with electric field gradients on a coarser k-mesh as a check (12 atoms, 294 k-points): 4.4 min on 4 vCPUs (Intel Xeon).", "Together these used 57 vCPU-minutes."]}}